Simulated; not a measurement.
{"formula": "TiMn6Al5", "space_group": "Immm", "property": "relaxed structure and formation energy", "method": {"name": "r²SCAN", "program": "dft", "known_error": "On magnetic metals in our tests, it missed measured formation enthalpies by 0.08 eV per atom and volumes by 2% on average. Its competing phases and elements may have used one too. Put on one zero, their energies agreed within 0.13 meV per atom in nine of ten, but about one magnetic run in fifty ended in another state."}, "notes": ["A learned potential took the relaxation's first steps, and DFT finished it. No distortion of lower symmetry was looked for, except any that an order of spins or orbitals brings, so the crystal may be unstable against one.", "The hull is built from a list of measured and predicted phases of these elements, in the same method. Most of those were relaxed by a learned potential and then loosely by DFT, which in a few left the potential's cell as it was.", "In our tests the cohesive energies of 22 transition metals missed by 0.4 eV per atom on average, and a compound carries its elements' errors in proportion.", "The states at the Fermi level are averaged over about 0.1 eV.", "A label such as Mn1 counts that element's sites, in the structure's order.", "The formation energy is relative to ω-Ti (lower in r²SCAN than its usual form), antiferromagnetic δ-Mn (lower in r²SCAN than its usual form) and fcc Al.", "Our list of phases has no other structure of this formula, so none was compared.", "r²SCAN can give a metal moments that are too large, or that the real one lacks, and can choose the wrong order.", "r²SCAN's large moments on Mn made several metals' volumes over 5% too large in our tests."], "values": {"formation_energy_eV_per_atom": -0.307, "energy_above_hull_meV_per_atom": 17, "cohesive_energy_eV_per_atom": 3.81, "band_gap_eV": 0.0, "states_at_fermi_level_per_eV_per_atom": 0.47, "unenhanced_sommerfeld_coefficient_mJ_per_K2_per_mol_of_atoms": 1.12, "density_g_per_cm3": 4.98, "volume_Å3_per_atom": 14.24, "magnetic_order": "ferrimagnetic", "kind_of_order_is_decided_in_this_method": true, "net_moment_μB_per_formula_unit": 18.23, "dimensions_of_bonding": 3, "is_polar": false, "nearest_neighbours_Å": {"Mn–Al": 2.61, "Ti–Mn": 2.66}, "neighbours": {"Ti": "8 Mn at 2.66 Å and 6 Al (4 at 3.01 and 2 at 3.06 Å)", "Mn1": "6 Al (2 at 2.61, 2 at 2.63 and 2 at 2.64 Å), 2 Ti at 2.66 Å and 6 Mn (1 at 3.02, 4 at 3.06 and 1 at 3.11 Å)", "Mn2": "7 Al at 2.63 to 2.68 Å, 1 Ti at 2.66 Å and 6 Mn at 3.03 to 3.08 Å", "Al1": "8 Mn (4 at 2.63 and 4 at 2.65 Å), 4 Al at 3.05 Å and 2 Ti at 3.06 Å", "Al2": "8 Mn (2 at 2.63 and 6 at 2.64 Å) and 6 Al (2 at 3.05, 2 at 3.06 and 2 at 3.09 Å)", "Al3": "8 Mn (2 at 2.61, 4 at 2.65 and 2 at 2.68 Å), 2 Ti at 3.01 Å and 4 Al (2 at 3.06 and 2 at 3.09 Å)"}, "lowest_mixture_of_other_formulas": [{"formula": "MnAl", "space_group": "P4/mmm", "share_of_atoms": 0.556, "formation_energy_eV_per_atom": -0.324, "structure_is_from": "the Materials Project"}, {"formula": "Ti3Mn8Al5", "space_group": "I4/mmm", "share_of_atoms": 0.444, "formation_energy_eV_per_atom": -0.321, "structure_is_from": "our own calculations"}], "energy_above_that_mixture_meV_per_atom": 17}, "structure": {"cell": {"a": 4.315, "b": 6.124, "c": 12.936}, "sites": [["Ti", "2a", 0, 0, 0], ["Mn", "4h", 0, 0.2464, 0.5], ["Mn", "8l", 0, 0.2511, 0.1676], ["Al", "2d", 0.5, 0, 0.5], ["Al", "4i", 0, 0, 0.3328], ["Al", "4j", 0.5, 0, 0.1623]], "relaxed_in": "r²SCAN", "before_relaxation": {"source": "a calculated one from the Alexandria database", "space_group": "Immm", "cell": {"a": 4.184, "b": 5.909, "c": 12.551}, "sites": [["Ti", "2a", 0, 0, 0], ["Mn", "4h", 0, 0.2435, 0.5], ["Mn", "8l", 0, 0.2541, 0.1697], ["Al", "2d", 0.5, 0, 0.5], ["Al", "4i", 0, 0, 0.3338], ["Al", "4j", 0.5, 0, 0.162]]}}, "notes_on_the_results": {"notes": ["The relaxed crystal is itself among the listed phases, one from Alexandria."]}, "run_times": {"relaxation_and_ground_state": ["The learned potential PET-OMat, first guess at the structure, which DFT may not use (12 atoms): 11 s on 4 vCPUs (AMD EPYC).", "r²SCAN single point, 8 runs (12 atoms, spin-polarised): from 26 s (64 k-points) to 4.8 min (243 k-points, light settings) on 4 vCPUs, summing to 16 min.", "r²SCAN single point, 4 runs (spin-polarised, light settings): from 28 s (24 atoms, 216 k-points) to 47 s (24 atoms, 160 k-points) on 16 vCPUs, summing to 2.6 min.", "r²SCAN relaxation, 2 runs (spin-polarised, 7 steps): 10 s (12 atoms, 243 k-points) and 26 s (24 atoms, 5×5×5 k-mesh) on 16 vCPUs (AMD EPYC).", "r²SCAN single point, 14 runs (spin-polarised, light settings): from 9 s to 72 s (both of those: 12 atoms, 243 k-points) on 4 vCPUs, summing to 7.1 min.", "r²SCAN single point, 12 runs (spin-polarised): from 5 s (12 atoms, 320 k-points, light settings) to 16 s (24 atoms, 160 k-points, light settings) on 16 vCPUs, summing to 2.4 min.", "r²SCAN single point (24 atoms, 294 k-points, spin-polarised): 5 s on one H100 GPU.", "r²SCAN single point with band energies (12 atoms, 540 k-points, bands at 220 k-points, spin-polarised): 18 s on 16 vCPUs (AMD EPYC).", "Together these used 3.1 vCPU-hours and 5 s of an H100."]}}